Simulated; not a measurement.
{"material": "amorphous AlLuO₃ on InAs", "family": "amorphous insulators on silicon, germanium and other cubic channels", "design": {"channel": "InAs", "host": "Al", "guest": "Lu", "share": 0.5, "nitrogen": 0}, "what": "one periodic stack of amorphous AlLuO₃ and InAs(001), with two interfaces", "formula": "Al33In48Lu33As40O111", "method": "A stack is periodic, with two abrupt interfaces on InAs(001), and has no native oxide, interlayer, hydrogen or fixed charge. Both of the channel's faces end in In. The insulator has just enough extra anions to take the electrons of the faces' cut bonds. The insulator was melted and quenched between the faces by the learned potential PET-MAD, with every mass set to 25 u, under restraints that keep the channel whole, its back bonds free of anions, the anions apart and the film unpolarised. Then r²SCAN relaxed it for up to about eight steps at one k-point, with the channel's inner planes held, and lined up the two sides by the potentials at their atoms. The insulator's edges are medians over 6 cells of the glass alone, which PET-MAD quenched and r²SCAN relaxed. They are from PBE0 with 1/ε∞ of exact exchange, in one snapshot of PET-MAD's zero-point and 300 K vibrations. The channel's edges are HSE06's at r²SCAN's lattice, with the valence edge raised as spin–orbit coupling raises r²SCAN's. The code is our DFT code, but for the channel's lattice and spin–orbit shift and the glass's ε∞, which are VASP's.", "check_against_measurements": {"summary": "This method failed its check, against internal photoemission from one group on 12 channels and photoemission from seven groups on silicon. Between channels, a change in the insulator's conduction edge over the channel's valence edge was 0.68 eV off (root mean square), where 0.5 was allowed and predicting no change gives 0.70. A change of insulator was 0.69 eV off for electrons, against 0.64, and 0.87 for holes, against 0.92. Without silica, both were about twice as far off as predicting no change. Against internal photoemission, the conduction edges of insulators other than silica lay 0.5 eV too low on silicon, on average, and 0.5 eV too high on germanium. Barriers for holes were 0.7 eV too high on average, and Al₂O₃'s and HfO₂'s on silicon 0.9 to 2.3 eV too high. Nine of the alloy channels weren't compared, SiGe among them. The channel's gap, which the barrier for electrons subtracts, is unchecked, as are the density, the permittivity and the bonds.", "properties": {}}, "caveats": ["The potential feels no long-range field, and it sets where the ions near the interface end up, and so the interface's dipole. Melting eight pairs again in r²SCAN moved their mean barriers by up to 0.7 eV, and the standard errors leave that out.", "A stack has a gap if r²SCAN gives it over 0.3 eV at its one k-point. The others are averaged in, and the mean is unsound if they are the majority.", "By our own rule, a cell is partly crystallised if its cations' strongest Bragg peak is over half a perfect crystal's. Glassy ones have 0.15 to 0.4 of it, and some lie between.", "The hybrid's gaps of these glasses can miss those of real films by about 2 eV either way. Silica's is 9.9 eV against a measured 8.9 (Afanas'ev and Stesmans, 2000)."], "against_photoemission": "This very pair wasn't compared. In the check's Al₂O₃ on InAs, the insulator's conduction edge over the channel's valence edge is 0.26 eV above one group's measured value, and the barrier for holes is 0.80 eV above what follows from that group's gap of the insulator. This design may miss by another amount.", "this_stack": {"electron_barrier_ev": 3.431, "hole_barrier_ev": 2.729, "r2scan_gap_at_one_k_point_ev": 1.271}, "mean_of_all_stacks": {"electron_barrier_ev": 3.358, "hole_barrier_ev": 2.803, "percent_with_a_gap": 100.0}, "partly_crystallised": false, "strongest_bragg_peak_of_the_cations": 0.183, "mean_atom_of_the_channel_faces": {"bonds_to_insulator_anions": 2.312, "bonds_to_insulator_cations": 0.375, "bonds_along_the_face": 0.0, "share_with_under_four_bonds": 0.0}, "largest_force_left_ev_angstrom": 0.131, "quench_ps": 13.8, "structure_from_learned_potential": {"lattice_angstrom": [[12.219, 0.0, 0.0], [0.0, 12.219, 0.0], [0.0, 0.0, 32.781]], "sites_fractional": [["In", 0.9744, 0.0184, 0.4575], ["In", 0.2041, 0.2176, 0.4615], ["In", 0.0018, 0.5215, 0.4766], ["In", 0.2075, 0.7523, 0.472], ["In", 0.5145, 0.9946, 0.453], ["In", 0.7327, 0.2226, 0.4737], ["In", 0.5266, 0.5731, 0.4541], ["In", 0.7808, 0.7834, 0.472], ["As", 0.119, 0.3865, 0.4226], ["As", 0.367, 0.1246, 0.4198], ["As", 0.113, 0.8832, 0.4193], ["As", 0.3543, 0.6511, 0.4207], ["As", 0.6191, 0.3825, 0.4243], ["As", 0.8567, 0.1461, 0.4123], ["As", 0.6429, 0.868, 0.414], ["As", 0.879, 0.6325, 0.4237], ["In", 0.0045, 0.2594, 0.372], ["In", 0.2486, 0.997, 0.3722], ["In", 1.0, 0.7483, 0.3724], ["In", 0.25, 0.5001, 0.3737], ["In", 0.5005, 0.2553, 0.374], ["In", 0.7514, 0.0037, 0.369], ["In", 0.5005, 0.7541, 0.371], ["In", 0.7526, 0.4997, 0.3752], ["As", 0.125, 0.125, 0.3261], ["As", 0.375, 0.375, 0.3261], ["As", 0.125, 0.625, 0.3261], ["As", 0.375, 0.875, 0.3261], ["As", 0.625, 0.125, 0.3261], ["As", 0.875, 0.375, 0.3261], ["As", 0.625, 0.625, 0.3261], ["As", 0.875, 0.875, 0.3261], ["In", 0.0, 0.0, 0.2796], ["In", 0.25, 0.25, 0.2796], ["In", 0.0, 0.5, 0.2796], ["In", 0.25, 0.75, 0.2796], ["In", 0.5, 0.0, 0.2796], ["In", 0.75, 0.25, 0.2796], ["In", 0.5, 0.5, 0.2796], ["In", 0.75, 0.75, 0.2796], ["As", 0.125, 0.375, 0.233], ["As", 0.375, 0.125, 0.233], ["As", 0.125, 0.875, 0.233], ["As", 0.375, 0.625, 0.233], ["As", 0.625, 0.375, 0.233], ["As", 0.875, 0.125, 0.233], ["As", 0.625, 0.875, 0.233], ["As", 0.875, 0.625, 0.233], ["In", 0.0, 0.25, 0.1864], ["In", 0.25, 0.0, 0.1864], ["In", 0.0, 0.75, 0.1864], ["In", 0.25, 0.5, 0.1864], ["In", 0.5, 0.25, 0.1864], ["In", 0.75, 0.0, 0.1864], ["In", 0.5, 0.75, 0.1864], ["In", 0.75, 0.5, 0.1864], ["As", 0.125, 0.125, 0.1398], ["As", 0.375, 0.375, 0.1398], ["As", 0.125, 0.625, 0.1398], ["As", 0.375, 0.875, 0.1398], ["As", 0.625, 0.125, 0.1398], ["As", 0.875, 0.375, 0.1398], ["As", 0.625, 0.625, 0.1398], ["As", 0.875, 0.875, 0.1398], ["In", 0.9935, 0.0109, 0.0927], ["In", 0.2337, 0.2678, 0.0942], ["In", 0.9942, 0.5016, 0.0924], ["In", 0.2483, 0.7524, 0.0957], ["In", 0.4995, 0.0061, 0.093], ["In", 0.7413, 0.2568, 0.0893], ["In", 0.5059, 0.4894, 0.0926], ["In", 0.7429, 0.7573, 0.0952], ["As", 0.1323, 0.4071, 0.0426], ["As", 0.3685, 0.1441, 0.0517], ["As", 0.1232, 0.878, 0.0506], ["As", 0.3725, 0.6255, 0.0504], ["As", 0.627, 0.3868, 0.0388], ["As", 0.8853, 0.1451, 0.041], ["As", 0.6369, 0.8883, 0.0453], ["As", 0.8563, 0.6313, 0.0462], ["In", 0.019, 0.2801, 0.9938], ["In", 0.2661, 0.9975, 0.0115], ["In", 0.9928, 0.7573, 0.0064], ["In", 0.2243, 0.5814, 0.9954], ["In", 0.4596, 0.2864, 0.0009], ["In", 0.7925, 0.9841, 0.0003], ["In", 0.4998, 0.7553, 0.0098], ["In", 0.737, 0.5926, 0.9807], ["O", 0.2293, 0.8532, 0.7015], ["Lu", 0.1199, 0.5695, 0.826], ["Lu", 0.1522, 0.8569, 0.853], ["Al", 0.141, 0.6726, 0.9184], ["O", 0.5025, 0.059, 0.7894], ["O", 0.916, 0.5453, 0.8266], ["O", 0.2706, 0.0797, 0.7302], ["Lu", 0.6916, 0.8871, 0.6437], ["O", 0.0347, 0.729, 0.8197], ["O", 0.6439, 0.6719, 0.5732], ["Lu", 0.7007, 0.2707, 0.5939], ["Lu", 0.6525, 0.5751, 0.633], ["O", 0.9324, 0.0792, 0.7394], ["Al", 0.1535, 0.6092, 0.6311], ["O", 0.8221, 0.5907, 0.6084], ["O", 0.0381, 0.9237, 0.6609], ["O", 0.2446, 0.3076, 0.7153], ["O", 0.3863, 0.8739, 0.9933], ["Lu", 0.6833, 0.3227, 0.8382], ["O", 0.6191, 0.097, 0.4884], ["Al", 0.1256, 0.7002, 0.5549], ["Al", 0.5969, 0.7051, 0.7179], ["O", 0.8454, 0.3473, 0.8054], ["O", 0.5703, 0.9156, 0.5999], ["O", 0.6066, 0.191, 0.6464], ["O", 0.0876, 0.5618, 0.5856], ["Lu", 0.2222, 0.3095, 0.6486], ["O", 0.046, 0.8188, 0.7403], ["Al", 0.3647, 0.6364, 0.583], ["O", 0.467, 0.2242, 0.7255], ["Lu", 0.5592, 0.8197, 0.5465], ["O", 0.4082, 0.3795, 0.656], ["Lu", 0.9371, 0.0673, 0.6788], ["Al", 0.4237, 0.9368, 0.8707], ["O", 0.9719, 0.1076, 0.5865], ["Al", 0.5622, 0.1908, 0.7662], ["O", 0.297, 0.3479, 0.8851], ["Al", 0.2327, 0.8355, 0.7565], ["Lu", 0.2508, 0.1479, 0.9226], ["Al", 0.2447, 0.3946, 0.7581], ["O", 0.9296, 0.6208, 0.7458], ["Al", 0.96, 0.7417, 0.7726], ["O", 0.1408, 0.2092, 0.9617], ["O", 0.9098, 0.876, 0.9758], ["Al", 0.7591, 0.8384, 0.8251], ["O", 0.4492, 0.5725, 0.6201], ["Lu", 0.427, 0.874, 0.6992], ["O", 0.2349, 0.6947, 0.5996], ["O", 0.8887, 0.2289, 0.6617], ["O", 0.4308, 0.4277, 0.9612], ["O", 0.0876, 0.3273, 0.5998], ["Lu", 0.0137, 0.9336, 0.5943], ["O", 0.0806, 0.6807, 0.6693], ["O", 0.8497, 0.6173, 0.932], ["O", 0.8325, 0.8471, 0.8713], ["O", 0.3351, 0.5053, 0.5622], ["O", 0.574, 0.835, 0.7434], ["O", 0.1245, 0.6225, 0.506], ["Al", 0.6236, 0.618, 0.8042], ["O", 0.667, 0.4851, 0.8156], ["Lu", 0.7731, 0.007, 0.5425], ["O", 0.6706, 0.6253, 0.7531], ["Lu", 0.4259, 0.3952, 0.8349], ["O", 0.3297, 0.1611, 0.6571], ["O", 0.4139, 0.191, 0.9487], ["O", 0.8669, 0.8472, 0.7878], ["O", 0.1775, 0.9741, 0.5978], ["O", 0.2214, 0.6993, 0.8714], ["O", 0.714, 0.7037, 0.831], ["O", 0.6852, 0.1656, 0.7992], ["O", 0.3815, 0.0837, 0.5692], ["Lu", 0.5672, 0.3351, 0.6843], ["Al", 0.9689, 0.5385, 0.9413], ["Lu", 0.215, 0.0217, 0.6597], ["Lu", 0.484, 0.0664, 0.6245], ["O", 0.6999, 0.3158, 0.5274], ["O", 0.6741, 0.4634, 0.9422], ["O", 0.7305, 0.2432, 0.9422], ["O", 0.3651, 0.9356, 0.6393], ["O", 0.225, 0.7404, 0.9565], ["Lu", 0.5439, 0.3616, 0.523], ["Al", 0.4172, 0.4254, 0.6033], ["Lu", 0.179, 0.4189, 0.5541], ["O", 0.7228, 0.3911, 0.6471], ["O", 0.8796, 0.3021, 0.5873], ["Al", 0.5233, 0.901, 0.7872], ["O", 0.2711, 0.3157, 0.804], ["O", 0.515, 0.0493, 0.874], ["O", 0.9581, 0.4472, 0.6612], ["O", 0.7715, 0.0229, 0.6723], ["O", 0.6712, 0.1969, 0.725], ["Al", 0.3353, 0.1942, 0.7104], ["Al", 0.6247, 0.0667, 0.8346], ["O", 0.9165, 0.4083, 0.9586], ["O", 0.3162, 0.3154, 0.5896], ["O", 0.6569, 0.935, 0.8159], ["O", 0.616, 0.7025, 0.4838], ["O", 0.3002, 0.5344, 0.8275], ["Lu", 0.3163, 0.9044, 0.572], ["O", 0.2302, 0.5345, 0.9347], ["O", 0.0404, 0.5744, 0.8952], ["Lu", 0.395, 0.6878, 0.864], ["Al", 0.6672, 0.6157, 0.5241], ["Al", 0.7869, 0.3738, 0.9331], ["Lu", 0.9845, 0.2246, 0.5345], ["Lu", 0.3976, 0.5428, 0.6851], ["O", 0.4791, 0.6268, 0.8069], ["O", 0.8269, 0.9031, 0.5982], ["Lu", 0.8071, 0.5059, 0.7717], ["O", 0.4439, 0.2206, 0.5184], ["O", 0.6633, 0.7271, 0.6693], ["O", 0.0697, 0.3932, 0.8446], ["Al", 0.9891, 0.2271, 0.6203], ["O", 0.7228, 0.846, 0.5293], ["O", 0.0435, 0.7893, 0.9044], ["O", 0.0937, 0.1629, 0.6544], ["O", 0.4625, 0.8426, 0.8325], ["Al", 0.538, 0.5143, 0.9406], ["O", 0.0106, 0.4084, 0.5247], ["Al", 0.3114, 0.8519, 0.9485], ["Lu", 0.9017, 0.6822, 0.8711], ["O", 0.2453, 0.9832, 0.9468], ["O", 0.7671, 0.0132, 0.9394], ["O", 0.354, 0.4913, 0.7476], ["Al", 0.0152, 0.1234, 0.8604], ["Lu", 0.9898, 0.9805, 0.787], ["O", 0.2532, 0.7043, 0.7764], ["O", 0.2181, 0.262, 0.5234], ["O", 0.5594, 0.9938, 0.6801], ["Al", 0.1878, 0.3139, 0.8492], ["O", 0.5724, 0.6396, 0.9671], ["O", 0.0312, 0.9788, 0.8564], ["Al", 0.6578, 0.1017, 0.6855], ["Lu", 0.8354, 0.2112, 0.7659], ["Lu", 0.9367, 0.4674, 0.5952], ["O", 0.6225, 0.1128, 0.5692], ["O", 0.8105, 0.6288, 0.5174], ["O", 0.1681, 0.9319, 0.7903], ["O", 0.4517, 0.702, 0.7034], ["O", 0.2023, 0.8135, 0.5306], ["Al", 0.5179, 0.0954, 0.5314], ["O", 0.9315, 0.1211, 0.9039], ["O", 0.548, 0.3774, 0.5868], ["O", 0.4079, 0.751, 0.5583], ["Al", 0.793, 0.1357, 0.9144], ["O", 0.4736, 0.9579, 0.5155], ["O", 0.9494, 0.1402, 0.8136], ["O", 0.5419, 0.3263, 0.8794], ["Al", 0.8451, 0.3626, 0.6753], ["O", 0.1289, 0.4813, 0.7619], ["O", 0.8282, 0.3749, 0.8823], ["O", 0.4482, 0.538, 0.8968], ["O", 0.7015, 0.1434, 0.8729], ["O", 0.8335, 0.3752, 0.728], ["Al", 0.3371, 0.4524, 0.9196], ["O", 0.5608, 0.524, 0.5142], ["O", 0.3996, 0.8317, 0.9072], ["O", 0.5688, 0.5097, 0.6881], ["Al", 0.0911, 0.8133, 0.6899], ["Al", 0.3304, 0.2123, 0.5521], ["O", 0.53, 0.3054, 0.7974], ["O", 0.0708, 0.1347, 0.4862], ["Lu", 0.9282, 0.929, 0.913], ["Lu", 0.3136, 0.0433, 0.7914], ["O", 0.2091, 0.5029, 0.6603], ["O", 0.2937, 0.988, 0.8568], ["O", 0.8465, 0.146, 0.513], ["Al", 0.3508, 0.6006, 0.7823], ["O", 0.3716, 0.8983, 0.7621], ["Lu", 0.5592, 0.1876, 0.9134], ["O", 0.0568, 0.6195, 0.9731], ["O", 0.8838, 0.9184, 0.4941], ["Lu", 0.8326, 0.7325, 0.5705], ["Al", 0.9249, 0.4087, 0.8443], ["O", 0.0061, 0.7692, 0.5707], ["Lu", 0.0431, 0.536, 0.7084], ["O", 0.1463, 0.1843, 0.8668]]}, "structure_after_r2scan": {"lattice_angstrom": [[12.219, 0.0, 0.0], [0.0, 12.219, 0.0], [0.0, 0.0, 32.781]], "sites_fractional": [["In", 0.9815, 0.0146, 0.4571], ["In", 0.2125, 0.2134, 0.4601], ["In", 0.98, 0.5164, 0.4874], ["In", 0.2077, 0.7328, 0.4737], ["In", 0.5175, 0.992, 0.45], ["In", 0.7555, 0.2127, 0.4738], ["In", 0.5388, 0.5628, 0.4557], ["In", 0.7863, 0.7846, 0.4708], ["As", 0.1165, 0.3849, 0.4258], ["As", 0.3714, 0.1216, 0.4177], ["As", 0.1205, 0.8742, 0.4211], ["As", 0.3616, 0.6399, 0.4233], ["As", 0.6286, 0.3787, 0.4246], ["As", 0.8672, 0.1415, 0.4105], ["As", 0.6452, 0.8612, 0.4132], ["As", 0.8837, 0.6276, 0.4255], ["In", 0.0105, 0.263, 0.3723], ["In", 0.2469, 0.9941, 0.3724], ["In", 0.0008, 0.7474, 0.3737], ["In", 0.2474, 0.4956, 0.3754], ["In", 0.5044, 0.2578, 0.3743], ["In", 0.751, 0.0028, 0.3694], ["In", 0.4964, 0.749, 0.3719], ["In", 0.7545, 0.5017, 0.3759], ["As", 0.125, 0.125, 0.3261], ["As", 0.375, 0.375, 0.3261], ["As", 0.125, 0.625, 0.3261], ["As", 0.375, 0.875, 0.3261], ["As", 0.625, 0.125, 0.3261], ["As", 0.875, 0.375, 0.3261], ["As", 0.625, 0.625, 0.3261], ["As", 0.875, 0.875, 0.3261], ["In", 0.0, 0.0, 0.2796], ["In", 0.25, 0.25, 0.2796], ["In", 0.0, 0.5, 0.2796], ["In", 0.25, 0.75, 0.2796], ["In", 0.5, 0.0, 0.2796], ["In", 0.75, 0.25, 0.2796], ["In", 0.5, 0.5, 0.2796], ["In", 0.75, 0.75, 0.2796], ["As", 0.125, 0.375, 0.233], ["As", 0.375, 0.125, 0.233], ["As", 0.125, 0.875, 0.233], ["As", 0.375, 0.625, 0.233], ["As", 0.625, 0.375, 0.233], ["As", 0.875, 0.125, 0.233], ["As", 0.625, 0.875, 0.233], ["As", 0.875, 0.625, 0.233], ["In", 0.0, 0.25, 0.1864], ["In", 0.25, 0.0, 0.1864], ["In", 0.0, 0.75, 0.1864], ["In", 0.25, 0.5, 0.1864], ["In", 0.5, 0.25, 0.1864], ["In", 0.75, 0.0, 0.1864], ["In", 0.5, 0.75, 0.1864], ["In", 0.75, 0.5, 0.1864], ["As", 0.125, 0.125, 0.1398], ["As", 0.375, 0.375, 0.1398], ["As", 0.125, 0.625, 0.1398], ["As", 0.375, 0.875, 0.1398], ["As", 0.625, 0.125, 0.1398], ["As", 0.875, 0.375, 0.1398], ["As", 0.625, 0.625, 0.1398], ["As", 0.875, 0.875, 0.1398], ["In", 0.9988, 0.0037, 0.0924], ["In", 0.2402, 0.2601, 0.0941], ["In", 0.9995, 0.4955, 0.0921], ["In", 0.2543, 0.7464, 0.0953], ["In", 0.5051, 0.9988, 0.0931], ["In", 0.7478, 0.2514, 0.0892], ["In", 0.5124, 0.483, 0.0925], ["In", 0.7488, 0.7511, 0.0945], ["As", 0.1345, 0.3924, 0.0429], ["As", 0.3711, 0.1308, 0.052], ["As", 0.1254, 0.8671, 0.0503], ["As", 0.3756, 0.6134, 0.0515], ["As", 0.6323, 0.3768, 0.0385], ["As", 0.8868, 0.1317, 0.041], ["As", 0.6378, 0.8778, 0.0446], ["As", 0.8617, 0.62, 0.0471], ["In", 0.0234, 0.2583, 0.995], ["In", 0.2713, 0.982, 0.0112], ["In", 0.0025, 0.7384, 0.0054], ["In", 0.2304, 0.5594, 0.9966], ["In", 0.4658, 0.2673, 0.0014], ["In", 0.7976, 0.9663, 0.0003], ["In", 0.5056, 0.7375, 0.0095], ["In", 0.7398, 0.5624, 0.984], ["O", 0.2351, 0.8202, 0.7058], ["Lu", 0.1244, 0.5396, 0.8289], ["Lu", 0.1554, 0.8252, 0.8546], ["Al", 0.1429, 0.6448, 0.9207], ["O", 0.5091, 0.0285, 0.7915], ["O", 0.9199, 0.5126, 0.8283], ["O", 0.2742, 0.0511, 0.7333], ["Lu", 0.6918, 0.8554, 0.6449], ["O", 0.0372, 0.6973, 0.8218], ["O", 0.6618, 0.6464, 0.574], ["Lu", 0.7132, 0.2418, 0.5939], ["Lu", 0.6605, 0.5423, 0.6344], ["O", 0.9341, 0.043, 0.7402], ["Al", 0.1689, 0.5769, 0.6328], ["O", 0.8332, 0.5582, 0.6137], ["O", 0.0436, 0.8873, 0.6658], ["O", 0.2504, 0.2772, 0.7163], ["O", 0.3891, 0.8551, 0.9944], ["Lu", 0.6886, 0.2889, 0.8388], ["O", 0.6246, 0.1054, 0.4781], ["Al", 0.1379, 0.6707, 0.5571], ["Al", 0.6031, 0.6714, 0.7201], ["O", 0.8513, 0.3144, 0.807], ["O", 0.5727, 0.8934, 0.6005], ["O", 0.6111, 0.155, 0.6443], ["O", 0.1007, 0.5296, 0.5878], ["Lu", 0.2301, 0.2757, 0.6487], ["O", 0.0466, 0.7867, 0.7431], ["Al", 0.3816, 0.6073, 0.5829], ["O", 0.474, 0.1912, 0.7262], ["Lu", 0.5774, 0.8005, 0.5461], ["O", 0.4197, 0.3453, 0.6566], ["Lu", 0.9378, 0.0292, 0.68], ["Al", 0.4293, 0.9047, 0.8726], ["O", 0.9683, 0.0658, 0.585], ["Al", 0.5692, 0.1586, 0.7667], ["O", 0.301, 0.3181, 0.8873], ["Al", 0.244, 0.8049, 0.7602], ["Lu", 0.2569, 0.1271, 0.9242], ["Al", 0.2501, 0.3629, 0.7595], ["O", 0.935, 0.5869, 0.7473], ["Al", 0.9623, 0.708, 0.7747], ["O", 0.1493, 0.1849, 0.9654], ["O", 0.917, 0.8596, 0.9776], ["Al", 0.7625, 0.8057, 0.8268], ["O", 0.4608, 0.5422, 0.6214], ["Lu", 0.4343, 0.8389, 0.7022], ["O", 0.2499, 0.6632, 0.6007], ["O", 0.893, 0.1917, 0.6614], ["O", 0.433, 0.4051, 0.9632], ["O", 0.0989, 0.2822, 0.5976], ["Lu", 0.0226, 0.8949, 0.5998], ["O", 0.0957, 0.6447, 0.6725], ["O", 0.8519, 0.5903, 0.9352], ["O", 0.8342, 0.8152, 0.8732], ["O", 0.3487, 0.4758, 0.5625], ["O", 0.5803, 0.8009, 0.7459], ["O", 0.1234, 0.6031, 0.5074], ["Al", 0.6301, 0.5847, 0.806], ["O", 0.672, 0.4515, 0.817], ["Lu", 0.8173, 0.984, 0.5478], ["O", 0.6776, 0.5918, 0.755], ["Lu", 0.4344, 0.365, 0.8359], ["O", 0.3333, 0.1276, 0.6599], ["O", 0.4207, 0.1657, 0.9508], ["O", 0.8691, 0.8136, 0.7896], ["O", 0.1832, 0.929, 0.6044], ["O", 0.2231, 0.6682, 0.8737], ["O", 0.7209, 0.6695, 0.8331], ["O", 0.6925, 0.1329, 0.7992], ["O", 0.3641, 0.0464, 0.5749], ["Lu", 0.5771, 0.3017, 0.6841], ["Al", 0.9717, 0.5125, 0.9437], ["Lu", 0.2181, 0.9871, 0.6649], ["Lu", 0.4767, 0.0348, 0.6275], ["O", 0.7134, 0.2967, 0.5281], ["O", 0.6771, 0.4365, 0.9436], ["O", 0.735, 0.2149, 0.9433], ["O", 0.3695, 0.9005, 0.6442], ["O", 0.2275, 0.7161, 0.9588], ["Lu", 0.555, 0.34, 0.5234], ["Al", 0.4286, 0.3949, 0.6044], ["Lu", 0.1938, 0.3882, 0.5549], ["O", 0.7336, 0.3564, 0.6484], ["O", 0.8906, 0.2695, 0.588], ["Al", 0.5288, 0.8687, 0.7893], ["O", 0.2773, 0.2839, 0.8054], ["O", 0.5195, 0.0186, 0.8756], ["O", 0.9722, 0.4073, 0.6612], ["O", 0.7721, 0.9889, 0.6739], ["O", 0.6778, 0.1669, 0.7246], ["Al", 0.3407, 0.1634, 0.7127], ["Al", 0.6283, 0.036, 0.8352], ["O", 0.9184, 0.3824, 0.9607], ["O", 0.3267, 0.2852, 0.5912], ["O", 0.6612, 0.903, 0.818], ["O", 0.6419, 0.6811, 0.4861], ["O", 0.3052, 0.5028, 0.8298], ["Lu", 0.3226, 0.8695, 0.5778], ["O", 0.2344, 0.5088, 0.9364], ["O", 0.0421, 0.5458, 0.8974], ["Lu", 0.3973, 0.658, 0.865], ["Al", 0.6864, 0.5866, 0.5253], ["Al", 0.7895, 0.3464, 0.9344], ["Lu", 0.9996, 0.2042, 0.5351], ["Lu", 0.4061, 0.5071, 0.6867], ["O", 0.4855, 0.5922, 0.8091], ["O", 0.8387, 0.8625, 0.6053], ["Lu", 0.8133, 0.472, 0.7731], ["O", 0.4711, 0.1861, 0.5292], ["O", 0.6647, 0.6952, 0.6708], ["O", 0.0754, 0.3633, 0.8469], ["Al", 0.9948, 0.1883, 0.6203], ["O", 0.7499, 0.8214, 0.5332], ["O", 0.0469, 0.7616, 0.9072], ["O", 0.0954, 0.1233, 0.6545], ["O", 0.4695, 0.81, 0.8348], ["Al", 0.5418, 0.49, 0.9423], ["O", 0.0194, 0.3852, 0.5272], ["Al", 0.3135, 0.8277, 0.95], ["Lu", 0.9006, 0.6496, 0.8727], ["O", 0.2499, 0.9608, 0.9473], ["O", 0.7714, 0.9875, 0.9394], ["O", 0.3594, 0.4592, 0.7497], ["Al", 0.0217, 0.0934, 0.8605], ["Lu", 0.9949, 0.9454, 0.7876], ["O", 0.2623, 0.6751, 0.7812], ["O", 0.2464, 0.2422, 0.5215], ["O", 0.5604, 0.9633, 0.6824], ["Al", 0.1938, 0.2841, 0.8505], ["O", 0.5764, 0.6145, 0.9694], ["O", 0.0341, 0.9484, 0.8574], ["Al", 0.66, 0.0699, 0.6856], ["Lu", 0.8435, 0.1792, 0.7663], ["Lu", 0.9466, 0.4374, 0.5957], ["O", 0.6726, 0.0809, 0.5631], ["O", 0.8331, 0.5739, 0.5239], ["O", 0.1746, 0.901, 0.7921], ["O", 0.4569, 0.6657, 0.7069], ["O", 0.2133, 0.7846, 0.5333], ["Al", 0.5673, 0.0762, 0.5267], ["O", 0.937, 0.0951, 0.9038], ["O", 0.5621, 0.3534, 0.5876], ["O", 0.4272, 0.7238, 0.559], ["Al", 0.7985, 0.1099, 0.9143], ["O", 0.5123, 0.9453, 0.5132], ["O", 0.9607, 0.1107, 0.8131], ["O", 0.5466, 0.2951, 0.8809], ["Al", 0.8562, 0.3268, 0.6758], ["O", 0.1351, 0.4504, 0.7636], ["O", 0.8334, 0.3436, 0.884], ["O", 0.4526, 0.5115, 0.8987], ["O", 0.7057, 0.1143, 0.8733], ["O", 0.8486, 0.343, 0.7286], ["Al", 0.3406, 0.4264, 0.9207], ["O", 0.5718, 0.5052, 0.5149], ["O", 0.403, 0.8013, 0.9095], ["O", 0.5786, 0.4756, 0.6893], ["Al", 0.0983, 0.7772, 0.6941], ["Al", 0.3441, 0.1777, 0.5544], ["O", 0.5357, 0.2713, 0.7987], ["O", 0.0865, 0.1237, 0.4857], ["Lu", 0.9314, 0.9015, 0.9131], ["Lu", 0.319, 0.0157, 0.7942], ["O", 0.2251, 0.4672, 0.6598], ["O", 0.299, 0.9531, 0.858], ["O", 0.8664, 0.1243, 0.5102], ["Al", 0.3568, 0.5681, 0.7845], ["O", 0.38, 0.8694, 0.7648], ["Lu", 0.5655, 0.1566, 0.9153], ["O", 0.061, 0.5946, 0.9745], ["O", 0.8995, 0.9053, 0.4929], ["Lu", 0.8438, 0.6993, 0.5752], ["Al", 0.93, 0.3764, 0.846], ["O", 0.0174, 0.7354, 0.574], ["Lu", 0.0472, 0.5, 0.7101], ["O", 0.1532, 0.1539, 0.8681]]}, "definitions": "The barrier for holes is the channel's valence edge less the insulator's, and that for electrons is the insulator's conduction edge less the channel's. By our own rule, the glass's valence edge passes over one filled level for every 20 anions, which in oxides usually puts it 0.2 to 0.7 eV under the highest, and with nitrogen can put it further. Its conduction edge passes over up to as many empty levels that are spread over fewer than ten atoms.", "run_times": ["r²SCAN and HSE06 on the channel's crystal in our DFT code (8 atoms): 52 s on 16 vCPUs (AMD EPYC).", "melt, quench and vibrations of the glass with PET-MAD, 6 runs (110 atoms): 2,992 to 3,443 s each on 4 vCPUs (AMD EPYC).", "r²SCAN relaxation of the glass in our DFT code, 6 runs (110 atoms): 153 to 963 s each on 16 vCPUs (AMD EPYC, Intel Xeon).", "levels of the glass in our DFT code, once with HSE06 and twice with dielectric-dependent PBE0, 6 runs (110 atoms): 305 to 1,086 s each on 16 vCPUs (AMD EPYC, Intel Xeon).", "melt and quench of the insulator on the channel with PET-MAD, 10 runs (265 atoms): 552 to 3,161 s each on 16 vCPUs (AMD EPYC, Intel Xeon).", "r²SCAN relaxation of the stack in our DFT code, 10 runs (265 atoms): 304 to 1,078 s each on 16 vCPUs (AMD EPYC, Intel Xeon)."]}